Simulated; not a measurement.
{"formula": "CmAsO3", "space_group": "P2_1/m", "property": "band gap", "method": {"name": "HSE06, without phonons or spin–orbit coupling, but for the values that name the coupling", "program": "dft", "known_error": "We have no test on such magnets, and in our tests on four magnetic dioxides of actinides HSE06 missed the measured gap by 0.3 eV on average."}, "notes": ["HSE06's band edges were sought on its k-mesh, at points where the ground state's bands lie at or near their edges, and where its own levels pointed to a narrower gap. So a place that symmetry doesn't fix is usually taken from those bands, and is only rough.", "That is with the moments along c, and is only an estimate, since a magnet's band edges may be other states in the two methods.", "Coordinates of k are in the reciprocal axes of the conventional cell.", "The remaining notes are on the crystal's structure and ground state.", "Nearly all the compounds of Cm from which the hull is built are copies of like elements' compounds, so a missing competing phase is likelier than usual.", "r²SCAN can choose the wrong magnetic order, or give one to a crystal that really has none."], "values": {"band_gap_eV": 3.91, "gap_type": "indirect", "valence_top_at": "zone-boundary point k = (0.5, 0, 0)", "conduction_bottom_at": "near k = (0.5, 0.21, −0.5)", "least_direct_gap_eV": 3.96, "least_direct_gap_at": "near k = (0.5, 0.21, −0.5)", "band_gap_with_spin_orbit_eV": 3.87}, "structure": {"cell": {"a": 4.369, "b": 5.249, "c": 6.045, "beta": 104.97}, "sites": [["Cm", "2e", 0.1604, 0.25, 0.2977], ["As", "2e", 0.4175, 0.25, 0.8563], ["O", "2e", 0.8282, 0.25, 0.8817], ["O", "4f", 0.3016, 0.4986, 0.6547]], "relaxed_in": "r²SCAN", "starting_structure": "a guess, made by putting other elements into another crystal's structure, with its cell estimated from like compounds, by learned potentials and a fit to DFT's volumes"}, "ground_state": {"method": "r²SCAN", "program": "dft", "energy_above_hull_meV_per_atom": 7, "band_gap_eV": 3.1, "band_gap_with_spin_orbit_eV": 3.06, "magnetic_order": "antiferromagnetic"}, "notes_on_the_results": {"notes": ["The gap with spin–orbit coupling is HSE06's, less the 0.04 eV that the coupling takes from the gap in r²SCAN on this structure."]}, "run_times": {"this_property": ["HSE06 single point with band energies (10 atoms, 36 k-points, bands at 7 k-points, spin-polarised): 2.3 min on 16 vCPUs (Intel Xeon)."]}}